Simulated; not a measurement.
{"formula": "Na6GaAs3", "space_group": "P-1", "property": "relaxed structure and formation energy", "method": {"name": "r²SCAN", "program": "dft", "known_error": "On compounds other than oxides and halides in our tests, it missed measured formation enthalpies by 0.06 eV per atom and volumes by 1.6% on average. Its competing phases and elements may have used any of our builds. Put on one zero, their energies agreed within 0.13 meV per atom in nine of ten, but about one magnetic run in fifty ended in another state."}, "notes": ["A learned potential took the relaxation's first steps, and DFT finished it. No distortion of lower symmetry was looked for, except any that an order of spins or orbitals brings, so the crystal may be unstable against one.", "The hull is built from a list of measured and predicted phases of these elements, in the same method. Most of those were relaxed by a learned potential and then loosely by DFT, which in a few left the potential's cell as it was.", "A label such as Na1 counts that element's sites, in the structure's order.", "The gap in r²SCAN is typically 20 to 30% too narrow, by our tests."], "structure": {"cell": {"a": 8.112, "b": 8.173, "c": 17.173, "alpha": 94.27, "beta": 95.11, "gamma": 119.7}, "sites": [["Na", "2i", 0.0209, 0.3269, 0.0664], ["Na", "2i", 0.0465, 0.7286, 0.3028], ["Na", "2i", 0.0982, 0.0766, 0.1958], ["Na", "2i", 0.1648, 0.4745, 0.4329], ["Na", "2i", 0.2129, 0.9278, 0.6981], ["Na", "2i", 0.2257, 0.2272, 0.5587], ["Na", "2i", 0.2483, 0.8741, 0.5013], ["Na", "2i", 0.2876, 0.6558, 0.8021], ["Na", "2i", 0.3143, 0.0174, 0.0595], ["Na", "2i", 0.3643, 0.7423, 0.1953], ["Na", "2i", 0.3736, 0.6246, 0.999], ["Na", "2i", 0.4465, 0.4659, 0.3067], ["Ga", "2i", 0.2912, 0.2931, 0.8739], ["Ga", "2i", 0.4525, 0.122, 0.3744], ["As", "2i", 0.0092, 0.3197, 0.8816], ["As", "2i", 0.15, 0.1117, 0.3801], ["As", "2i", 0.2366, 0.5922, 0.618], ["As", "2i", 0.3052, 1.005, 0.8821], ["As", "2i", 0.4094, 0.4135, 0.1309], ["As", "2i", 0.4457, 0.8206, 0.3711]], "relaxed_in": "r²SCAN", "before_relaxation": {"source": "a calculated one from the Open Quantum Materials Database", "space_group": "P-1", "cell": {"a": 8.178, "b": 8.23, "c": 17.287, "alpha": 94.15, "beta": 95.17, "gamma": 119.66}, "sites": [["Na", "2i", 0.0223, 0.3328, 0.0682], ["Na", "2i", 0.0457, 0.732, 0.3024], ["Na", "2i", 0.1016, 0.0808, 0.1973], ["Na", "2i", 0.1634, 0.4753, 0.4317], ["Na", "2i", 0.2132, 0.927, 0.6983], ["Na", "2i", 0.2304, 0.2303, 0.557], ["Na", "2i", 0.246, 0.8729, 0.5012], ["Na", "2i", 0.29, 0.6532, 0.801], ["Na", "2i", 0.3067, 0.0186, 0.0573], ["Na", "2i", 0.3665, 0.7506, 0.1955], ["Na", "2i", 0.3723, 0.626, 0.9977], ["Na", "2i", 0.4489, 0.4717, 0.3053], ["Ga", "2i", 0.2901, 0.288, 0.8746], ["Ga", "2i", 0.4532, 0.126, 0.3749], ["As", "2i", 0.0077, 0.3164, 0.8817], ["As", "2i", 0.1486, 0.114, 0.38], ["As", "2i", 0.2347, 0.5881, 0.6177], ["As", "2i", 0.3041, 0.9985, 0.8819], ["As", "2i", 0.4088, 0.417, 0.1303], ["As", "2i", 0.4453, 0.8222, 0.3713]]}}, "values": {"formation_energy_eV_per_atom": -0.589, "energy_above_hull_meV_per_atom": 0, "cohesive_energy_eV_per_atom": 2.38, "band_gap_eV": 1.15, "gap_is_direct": false, "least_direct_gap_eV": 1.17, "density_g_per_cm3": 2.94, "volume_Å3_per_atom": 24.39, "magnetic_order": "none", "dimensions_of_bonding": 3, "is_polar": false, "nearest_neighbours_Å": {"Ga–As": 2.42, "Na–As": 2.94}, "neighbours": {"Na1 and Na4": "4 As at 2.95 to 3.17 Å and 1 Na at 3.09 to 3.10 Å [NaAs₄ tetrahedron, angles 103 to 117°]", "Na2, Na5 and Na8": "4 As at 2.94 to 3.13 Å [NaAs₄, with angles of 87 to 119°]", "Na3": "4 As at 3.04 to 3.14 Å and 1 Ga at 3.14 Å [NaAs₄, with angles of 88 to 117°]", "Na6 and Na9": "4 As at 3.03 to 3.27 Å and 3 Na at 3.08 to 3.23 Å [NaAs₄ tetrahedron, angles 103 to 117°]", "Na7 and Na11": "4 As at 2.99 to 3.25 Å, 2 Ga at 3.07 to 3.09 Å and 2 Na at 3.08 to 3.10 Å", "Na10": "4 As at 2.96 to 3.03 Å [NaAs₄, with angles of 88 to 118°]", "Na12": "4 As at 2.98 to 3.15 Å and 1 Ga at 3.14 Å [NaAs₄ tetrahedron, angles 88 to 117°]", "Ga1 and Ga2": "3 As at 2.42 to 2.44 Å and 3 Na at 3.07 to 3.14 Å [GaAs₃ trigonal plane]", "As1, As2, As3, As4, As5 and As6": "1 Ga at 2.42 to 2.44 Å and 8 Na at 2.94 to 3.27 Å"}, "lowest_mixture_of_other_formulas": [{"formula": "Na3GaAs2", "space_group": "Ibam", "share_of_atoms": 0.6, "formation_energy_eV_per_atom": -0.567, "structure_is_by_analogy": true}, {"formula": "Na3As", "space_group": "P6_3/mmc", "share_of_atoms": 0.4, "formation_energy_eV_per_atom": -0.551, "structure_is_from": "the Materials Project"}], "energy_above_that_mixture_meV_per_atom": -29}, "notes_on_the_results": {"notes": ["Through its 4 As, each Na shares edges with 5 to 6 Na and 0 to 2 Ga, and corners with 16 to 18 Na (Na–As–Na 66 to 174°) and 0 to 4 Ga. Through its 3 As, each Ga shares edges with 5 Na, and corners with 14 Na.", "The formation energy is relative to bcc Na, α-Ga and black As (not its usual form).", "No other structure of this formula was found to lie lower.", "No moments survive from a start with parallel spins.", "The band gap is indirect, from the zone-boundary point k = (0.5, −0.5, 0) to Γ. The least direct gap lies at Γ. Here k is in the reciprocal axes of the conventional cell."]}, "run_times": {"relaxation_and_ground_state": ["The learned potential PET-MAD, first guess at the structure, which DFT may not use (40 atoms): 11 s on 4 vCPUs (Intel Xeon).", "r²SCAN single point, 2 runs (40 atoms): 17 s (12 k-points, spin-polarised) and 30 s (40 k-points) on 16 vCPUs (Intel Xeon).", "r²SCAN relaxation (40 atoms, 12 k-points, 4 steps): 19 s on 16 vCPUs (Intel Xeon).", "r²SCAN single point with band energies, 3 runs (40 atoms, 12 k-points): from 30 s (bands at 15 k-points) to 50 s (bands at 56 k-points) on 16 vCPUs, summing to 2.1 min.", "Together these used 53 vCPU-minutes."]}}